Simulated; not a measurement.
{"formula": "VRuAs", "space_group": "F-43m", "property": "point defect", "of": {"defect": "C on As's site"}, "method": {"name": "HSE06 supercell at one k-point, with the atoms held where r²SCAN left them after a search in PBEsol, and corrected for its size", "program": "VASP 6.6.1, with our DFT code for the band gap and the permittivities, and pydefect 0.10.1 for the correction"}, "notes": ["Charges from +1 to −1 were calculated, in a supercell of 48 atoms whose images lie 10.0 Å apart. There, at one mean-value k-point, away from Γ, VASP relaxed nine defect structures with PBEsol, and then, with r²SCAN, the best at each charge that the defect held. A relaxation stops, often at its first step in the second functional, once it is predicted to gain under 4 meV more in the first or 8 meV in the second, and that gain is counted. One that runs out of steps may have up to 50 meV left. The size correction (after Kumagai and Oba) uses a static permittivity of 45.", "Only the nearest neighbours are listed, so longer bonds may be left out."], "caution": "Some of these results are doubtful; see the notes after them.", "structure": {"cell": {"a": 5.75}, "sites": [["V", "4a", 0, 0, 0], ["Ru", "4c", 0.25, 0.25, 0.25], ["As", "4b", 0.5, 0.5, 0.5]], "relaxed_in": "r²SCAN", "starting_structure": "a calculated one from the Open Quantum Materials Database"}, "values": {"host_band_gap_eV": 1.16}, "ground_state": {"method": "r²SCAN", "program": "our DFT code", "energy_above_hull_meV_per_atom": 0, "magnetic_order": "none"}, "notes_on_the_results": {"notes": ["VASP then ran HSE06 on three of the defect's structures and on the perfect cell, with the atoms held. Those are the states that were stable in r²SCAN or might become so, and the hybrid hasn't tested any other charge. The valence-band top is the perfect cell's highest level, moved by r²SCAN's step from its k-point to the true top, and the gap of 1.2 eV is HSE06's by our DFT code.", "As the Fermi level rises through the gap, the defect's charge seems to go from +1 to 0, then −1. (+1/0) isn't settled, and came out 0.20 eV above the valence-band top and 0.96 eV below the conduction-band bottom. (0/−1) isn't settled, and came out 0.55 eV above the valence-band top and 0.62 eV below the conduction-band bottom.", "Counting from the valence-band top, the study from r²SCAN's energies, in the same gap, has (+1/−1) at 0.42 eV.", "At a charge of −1, it has 4 Ru at 2.36 Å and 6 V at 2.80 Å, where As had 4 Ru at 2.49 Å and 6 V at 2.87 Å. At a charge of 0, with one unpaired electron and 76% of the atoms' spin on six V and one Ru, it has 3 Ru at 2.17 to 2.20 Å and 3 V at 2.49 to 2.55 Å, where As had 4 Ru at 2.49 Å and 6 V at 2.87 Å (of which 3 V are now 3.25 to 3.32 Å away and 1 Ru is now 3.09 Å away), and lies 0.6 Å off the site. At a charge of +1, it has 3 Ru at 2.13 to 2.17 Å and 3 V at 2.35 to 2.59 Å, where As had 4 Ru at 2.49 Å and 6 V at 2.87 Å (of which 3 V are now 3.27 to 3.57 Å away and 1 Ru is now 3.09 Å away), and lies 0.7 Å off the site.", "At a charge of 0 the host's own atoms have taken moments in the hybrid, which the runs without spin lack. That can make it far too stable, so these levels and energies can't be trusted.", "The remaining notes are on the crystal's structure and ground state.", "Learned potentials relaxed some other structures of this formula and put them higher, and DFT didn't calculate them, so one may still be lower.", "In r²SCAN, a gap as narrow as this crystal's is often half the real one, or less."], "on_the_method": {"known_error": "Only two deep acceptors' levels were checked, which were 0.06 and 0.13 eV deeper than measured."}}, "run_times": {"this_property": ["Our DFT code, r²SCAN single point (3 atoms, 6×6×6 k-mesh): 5 s on 4 vCPUs (AMD EPYC).", "Our DFT code, HSE06 single point with band energies (3 atoms, 7×7×7 k-mesh, bands at 7 k-points): 45 s on 16 vCPUs (AMD EPYC).", "Our DFT code, r²SCAN single point with band energies (3 atoms, 7×7×7 k-mesh, bands at 4 k-points): 5 s on 4 vCPUs (AMD EPYC).", "Our DFT code, r²SCAN DFPT Γ-point phonons, permittivity and Born charges with their ground state (3 atoms, 8×8×8 k-mesh, further k-points of its own for the field's response): 19 s on 4 vCPUs (AMD EPYC).", "pydefect, finite-size charge corrections, 10 runs: 2 to 3 s each on 4 vCPUs (AMD EPYC), summing to 21 s.", "Its runs, timed or not, include those on the perfect crystal, and the semilocal search for the defect's structures."]}}